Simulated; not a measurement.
{"formula": "Sc4MgPd3", "space_group": "P4/mmm", "property": "plasma frequency and Fermi velocity", "method": {"name": "r²SCAN", "program": "The DFT code and BoltzTraP2 26.3.1", "known_error": "In our tests on 28 metals, its plasma frequencies missed the measured ones by 13% in the median and were mostly too high, most of all in the magnets Fe and FeSn, at 1.7 and 2.6 times the measured."}, "notes": ["BoltzTraP2 interpolated the bands from 330 irreducible k-points. The sums over the Fermi surface are at 300 K, without spin–orbit coupling. The plasma frequency is Drude's, unscreened. All electrons are taken to have one mean free path λ, which isn't calculated. Correlations that make electrons heavier are left out."], "values": {"plasma_frequency_eV": 4.45, "rms_fermi_velocity_1e5_m_per_s": 4.61, "resistivity_times_mean_free_path_1e-16_ohm_m2": 12.4, "lowest_plasma_frequency_eV": 4.28, "highest_plasma_frequency_eV": 4.54, "resistivity_times_mean_free_path_along_best_axis_1e-16_ohm_m2": 11.9, "resistivity_times_mean_free_path_along_worst_axis_1e-16_ohm_m2": 13.4}, "structure": {"cell": {"a": 4.717, "c": 6.748}, "sites": [["Sc", "4i", 0, 0.5, 0.2613], ["Mg", "1a", 0, 0, 0], ["Pd", "1b", 0, 0, 0.5], ["Pd", "1c", 0.5, 0.5, 0], ["Pd", "1d", 0.5, 0.5, 0.5]], "relaxed_in": "r²SCAN", "starting_structure": "a calculated one from the Alexandria database"}, "ground_state": {"method": "r²SCAN", "program": "dft", "energy_above_hull_meV_per_atom": 45, "magnetic_order": "none"}, "notes_on_the_results": {"notes": ["The plasma frequency is 4.54 eV in the ab plane and 4.28 along c, with a root mean square of 4.45. On their own k-mesh, these sums have 0.67 states per eV and atom at the Fermi level.", "The resistivity times λ is 11.9 × 10⁻¹⁶ Ω m² in the ab plane and 13.4 along c, with a harmonic mean of 12.4."]}, "run_times": {"this_property": ["r²SCAN single point with band energies, 2 runs (8 atoms, 294 k-points): 12 s (bands at 60 k-points) and 19 s (bands at 144 k-points) on 4 vCPUs (AMD EPYC).", "r²SCAN single point with band energies, 3 runs (8 atoms, 294 k-points): from 7 s to 13 s (both of those: bands at 320 k-points) on 16 vCPUs (AMD EPYC), summing to 29 s.", "BoltzTraP2, band interpolation and Boltzmann transport, 3 runs (8 atoms): from 4 s (7 bands, 60 irreducible k-points) to 6 s (8 bands, 330 irreducible k-points) on 4 vCPUs, summing to 16 s.", "Together these used 11 vCPU-minutes."]}}